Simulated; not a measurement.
{"material": "amorphous Mg₀.₅Y₀.₅O₀.₉₁N₀.₂₃ on monolayer WS₂", "family": "amorphous insulators on monolayer channels", "design": {"channel": "WS2", "host": "Y", "guest": "Mg", "share": 0.5, "nitrogen": 0.2}, "what": "one periodic stack of amorphous Mg₀.₅Y₀.₅O₀.₉₁N₀.₂₃ and monolayer WS₂, with two interfaces", "formula": "Mg29W12Y29H8N13O57S24", "method": "A stack is periodic, with one perfect trigonal prismatic sheet of 12 formula units between the two faces of a film of the insulator. The film was melted and quenched alone by the learned potential PET-MAD, with every mass set to 25 u, and four hydrogens on each face, which extra anions balance (two H₂O in an oxide). Restraints kept it within 21 Å, the anions apart, and each hydrogen on an anion near its face. That potential, with D3's dispersion, laid the sheet on the film and set the stack's height. Then r²SCAN+rVV10 relaxed its atoms for up to about eight steps at Γ, and r²SCAN at one other k-point lined up the sheet and the film's middle by the potentials at their atoms. The insulator's edges are medians over 6 cells of the glass alone, which PET-MAD quenched and r²SCAN relaxed. They are from PBE0 with 1/ε∞ of exact exchange, in one snapshot of PET-MAD's zero-point and 300 K vibrations. The sheet is cut from the 2H crystal, as r²SCAN+rVV10 relaxes that. Its edges are the free sheet's in HSE06, each moved as spin–orbit coupling moves r²SCAN's. The code is our DFT code, but for the crystal, the spin–orbit shifts and the glass's ε∞, which are VASP's.", "check_against_measurements": {"summary": "This method failed its check, against 20 barriers for holes by photoemission on MoS₂ and WS₂ of one or more layers. A change of insulator was 1.31 eV off (root mean square), where 0.5 was allowed and predicting no change gives 1.28. The values were 1.0 eV off, and the worst, one each of TiO₂ and ZnO, 2.5 eV. Three changes of channel on silica were 0.95 eV off, against 0.57. Six conduction edges by internal photoemission were from 0.4 eV too low to 1.4 eV too high. These figures are from before hydrogen was tethered to the anions in the melt. The channel's gap, which the barrier for electrons subtracts, is unchecked, as are the density, the permittivity and the bonds.", "properties": {}}, "caveats": ["The barriers rest on the dipoles of the film's faces, which the potential and the assumed amount of hydrogen set, and the standard errors leave that out. The potential feels no long-range field, and nothing keeps a film unpolarised. So a stack's barriers are for the film's middle, between faces whose own can differ by 2 eV. An insulator that is grown on a sheet may meet it quite differently, and its screening of the sheet's gap isn't included.", "A stack has a gap if r²SCAN gives it over 0.3 eV at its one k-point. The others are averaged in, and the mean is unsound if they are the majority.", "By our own rule, a cell is partly crystallised if its cations' strongest Bragg peak is over half a perfect crystal's. Glassy ones have 0.15 to 0.4 of it, and some lie between.", "The hybrid's gaps of these glasses can miss those of real films by about 2 eV either way. Silica's is 9.9 eV against a measured 8.9 (Afanas'ev and Stesmans, 2000).", "The quick quench leaves defects in some films, such as molecules of water, or silicon with under four anions."], "against_photoemission": "This very pair wasn't compared. In the check's Y₂O₃ on monolayer WS₂, the barrier for holes is 1.40 eV below one group's measured value. Nitrogen moves the valence edge, and this design may miss by another amount.", "this_stack": {"electron_barrier_ev": null, "hole_barrier_ev": null, "r2scan_gap_at_one_k_point_ev": 0.117}, "mean_of_all_stacks": {"electron_barrier_ev": null, "hole_barrier_ev": null, "percent_with_a_gap": 31.25}, "partly_crystallised": false, "strongest_bragg_peak_of_the_cations": 0.251, "closest_pair_across_without_hydrogen": {"atoms": "S–Mg", "angstrom": 2.8}, "hydrogens_on_no_anion": 0, "oxygens_with_two_or_more_hydrogens": 0, "quench_ps": 14.4, "structure_from_learned_potential": {"lattice_angstrom": [[10.97, 0.0, 0.0], [-5.485, 9.5, 0.0], [0.0, 0.0, 25.409]], "sites_fractional": [["W", 0.1586, 0.6895, 0.0586], ["S", 0.8241, 0.3589, 0.9947], ["S", 0.8227, 0.355, 0.1182], ["W", 0.3232, 0.023, 0.0573], ["S", 0.993, 0.6893, 0.9986], ["S", 0.9895, 0.69, 0.1194], ["W", 0.1545, 0.1881, 0.0563], ["S", 0.825, 0.8536, 0.9941], ["S", 0.8229, 0.8568, 0.1159], ["W", 0.3236, 0.5245, 0.0571], ["S", 0.9908, 0.1907, 0.9937], ["S", 0.9834, 0.1868, 0.1156], ["W", 0.489, 0.8559, 0.0554], ["S", 0.1578, 0.5246, 0.9957], ["S", 0.1564, 0.5209, 0.1194], ["W", 0.4905, 0.3558, 0.0574], ["S", 0.1569, 0.0226, 0.9953], ["S", 0.156, 0.0236, 0.1187], ["W", 0.6557, 0.6882, 0.0559], ["S", 0.3233, 0.3563, 0.9957], ["S", 0.3211, 0.3558, 0.1173], ["W", 0.8218, 0.0221, 0.0538], ["S", 0.4888, 0.6879, 0.9943], ["S", 0.4924, 0.6932, 0.1178], ["W", 0.6564, 0.1912, 0.0555], ["S", 0.3208, 0.8554, 0.9955], ["S", 0.3261, 0.8578, 0.1189], ["W", 0.8224, 0.522, 0.0578], ["S", 0.4878, 0.1895, 0.9949], ["S", 0.4917, 0.1893, 0.1188], ["W", 0.9918, 0.8572, 0.0571], ["S", 0.6566, 0.5208, 0.9954], ["S", 0.656, 0.5239, 0.1188], ["W", 0.9896, 0.357, 0.0561], ["S", 0.6545, 0.0233, 0.9934], ["S", 0.6559, 0.0241, 0.1144], ["Mg", 0.8078, 0.3795, 0.2839], ["O", 0.4205, 0.5578, 0.8498], ["O", 0.9143, 0.3647, 0.4002], ["Y", 0.5011, 0.6532, 0.5599], ["O", 0.0868, 0.1758, 0.2209], ["Y", 0.2377, 0.5634, 0.281], ["Y", 0.8909, 0.3466, 0.493], ["O", 0.698, 0.1904, 0.2466], ["Mg", 0.1131, 0.5578, 0.7227], ["Mg", 0.8193, 0.4002, 0.6064], ["O", 0.4638, 0.5477, 0.6329], ["Mg", 0.1363, 0.5258, 0.6125], ["O", 0.445, 0.7984, 0.2894], ["O", 0.7318, 0.9385, 0.8824], ["O", 0.0872, 0.3312, 0.4986], ["Mg", 0.3558, 0.4047, 0.355], ["O", 0.1225, 0.3452, 0.6292], ["Y", 0.7562, 0.0625, 0.5758], ["O", 0.0593, 0.1082, 0.5672], ["Y", 0.7927, 0.813, 0.7368], ["O", 0.5078, 0.2571, 0.4461], ["Mg", 0.9841, 0.7265, 0.2914], ["Mg", 0.9433, 0.2172, 0.7877], ["Mg", 0.2206, 0.3664, 0.7042], ["O", 0.286, 0.1971, 0.3715], ["O", 0.7149, 0.2343, 0.5495], ["O", 0.3683, 0.4065, 0.508], ["Y", 0.5242, 0.4851, 0.7862], ["O", 0.2254, 0.3348, 0.2942], ["Y", 0.2183, 0.1214, 0.2825], ["Mg", 0.2588, 0.8855, 0.7185], ["Y", 0.773, 0.3755, 0.7299], ["Mg", 0.8923, 0.2014, 0.2423], ["O", 0.1228, 0.2446, 0.8216], ["O", 0.4905, 0.9211, 0.837], ["O", 0.5694, 0.8717, 0.5998], ["O", 0.6954, 0.4758, 0.5886], ["N", 0.7362, 0.965, 0.22], ["Y", 0.5976, 0.5102, 0.275], ["Y", 0.09, 0.9777, 0.3962], ["O", 0.004, 0.7609, 0.5595], ["O", 0.333, 0.0623, 0.7623], ["Mg", 0.811, 0.6282, 0.5361], ["O", 0.6942, 0.752, 0.2874], ["Y", 0.3613, 0.8506, 0.6104], ["Y", 0.0461, 0.2935, 0.3508], ["O", 0.8864, 0.0044, 0.7889], ["O", 0.382, 0.0517, 0.2865], ["O", 0.7775, 0.4786, 0.483], ["N", 0.9557, 0.5155, 0.6695], ["O", 0.2698, 0.6702, 0.6663], ["N", 0.7969, 0.0565, 0.4905], ["O", 0.0448, 0.3563, 0.7339], ["Mg", 0.3247, 0.2489, 0.4561], ["Mg", 0.9435, 0.2871, 0.6688], ["Mg", 0.4472, 0.6649, 0.6872], ["Mg", 0.6854, 0.9735, 0.8103], ["O", 0.8429, 0.1039, 0.3147], ["Y", 0.6917, 0.4607, 0.4048], ["O", 0.0665, 0.9151, 0.8444], ["O", 0.2573, 0.9134, 0.3898], ["O", 0.901, 0.4962, 0.7959], ["O", 0.3009, 0.8928, 0.531], ["Mg", 0.692, 0.8366, 0.4748], ["N", 0.7485, 0.6631, 0.8041], ["O", 0.8953, 0.6536, 0.3717], ["O", 0.0306, 0.8397, 0.733], ["N", 0.5468, 0.9866, 0.3752], ["O", 0.3843, 0.1826, 0.5856], ["Mg", 0.6202, 0.5213, 0.65], ["Mg", 0.3246, 0.8694, 0.3203], ["Mg", 0.1989, 0.3189, 0.5606], ["N", 0.1992, 0.1754, 0.6981], ["N", 0.5642, 0.5439, 0.3633], ["N", 0.5851, 0.8184, 0.7426], ["Mg", 0.1192, 0.682, 0.5303], ["Mg", 0.0543, 0.1278, 0.6429], ["Y", 0.0626, 0.5987, 0.3845], ["O", 0.4199, 0.5605, 0.2361], ["N", 0.4736, 0.7367, 0.4593], ["Y", 0.9777, 0.7252, 0.65], ["N", 0.0218, 0.9281, 0.3093], ["O", 0.9867, 0.4906, 0.5582], ["Y", 0.1772, 0.9933, 0.558], ["Mg", 0.5218, 0.1891, 0.2372], ["Y", 0.7736, 0.0663, 0.4038], ["O", 0.198, 0.9091, 0.641], ["Y", 0.4681, 0.1419, 0.3691], ["O", 0.8597, 0.0731, 0.6565], ["Y", 0.855, 0.8359, 0.8674], ["O", 0.0076, 0.129, 0.4066], ["O", 0.642, 0.3317, 0.3315], ["N", 0.2488, 0.5243, 0.3714], ["O", 0.7022, 0.7173, 0.5254], ["O", 0.1458, 0.6965, 0.3055], ["Mg", 0.8584, 0.9457, 0.2813], ["O", 0.1626, 0.6621, 0.4581], ["O", 0.1648, 0.0683, 0.4758], ["O", 0.9985, 0.3896, 0.2784], ["O", 0.7435, 0.8524, 0.3992], ["O", 0.5717, 0.3833, 0.7095], ["O", 0.4477, 0.9944, 0.6795], ["Y", 0.3779, 0.8745, 0.4547], ["Mg", 0.6295, 0.0227, 0.2963], ["N", 0.7165, 0.1598, 0.7726], ["O", 0.3642, 0.5252, 0.7447], ["Y", 0.3881, 0.1723, 0.6748], ["O", 0.777, 0.704, 0.6653], ["Y", 0.5116, 0.1191, 0.8128], ["Mg", 0.7776, 0.7352, 0.3535], ["Y", 0.565, 0.3075, 0.5345], ["O", 0.2115, 0.7243, 0.7697], ["Mg", 0.5573, 0.76, 0.2394], ["O", 0.2793, 0.6309, 0.5558], ["O", 0.7467, 0.2379, 0.6565], ["N", 0.8173, 0.5575, 0.2544], ["O", 0.4297, 0.2995, 0.239], ["Y", 0.2685, 0.5307, 0.4681], ["Y", 0.6529, 0.0259, 0.6977], ["O", 0.5753, 0.3413, 0.8299], ["Y", 0.5129, 0.73, 0.3722], ["Y", 0.1305, 0.0688, 0.7769], ["Mg", 0.3003, 0.3633, 0.2184], ["Y", 0.0257, 0.7222, 0.804], ["O", 0.8906, 0.6473, 0.8892], ["Mg", 0.0107, 0.1244, 0.4889], ["Y", 0.3993, 0.7184, 0.7994], ["Mg", 0.7611, 0.4943, 0.8443], ["H", 0.7022, 0.0229, 0.2], ["H", 0.766, 0.9236, 0.1898], ["H", 0.8402, 0.5692, 0.2151], ["H", 0.0595, 0.1221, 0.1887], ["H", 0.9439, 0.649, 0.9196], ["H", 0.4399, 0.5634, 0.8868], ["H", 0.6584, 0.9275, 0.9058], ["H", 0.1959, 0.3375, 0.8314]]}, "structure_after_r2scan": {"lattice_angstrom": [[10.97, 0.0, 0.0], [-5.485, 9.5, 0.0], [0.0, 0.0, 25.409]], "sites_fractional": [["W", 0.1945, 0.7373, 0.0513], ["S", 0.8589, 0.4064, 0.9874], ["S", 0.8585, 0.4028, 0.1113], ["W", 0.3594, 0.0704, 0.0499], ["S", 0.0297, 0.7378, 0.9906], ["S", 0.0263, 0.7375, 0.1126], ["W", 0.1905, 0.2357, 0.0491], ["S", 0.8603, 0.9009, 0.9877], ["S", 0.8604, 0.9052, 0.1098], ["W", 0.3581, 0.57, 0.0506], ["S", 0.026, 0.2383, 0.9864], ["S", 0.0217, 0.2365, 0.1093], ["W", 0.5257, 0.904, 0.0491], ["S", 0.1938, 0.5722, 0.9883], ["S", 0.1907, 0.568, 0.1123], ["W", 0.5247, 0.4029, 0.0508], ["S", 0.193, 0.0701, 0.9876], ["S", 0.1934, 0.0711, 0.1115], ["W", 0.6913, 0.7357, 0.0498], ["S", 0.359, 0.4039, 0.9885], ["S", 0.3552, 0.4009, 0.1117], ["W", 0.8581, 0.0703, 0.0474], ["S", 0.5241, 0.7349, 0.9883], ["S", 0.5257, 0.738, 0.1116], ["W", 0.6923, 0.2382, 0.0487], ["S", 0.3581, 0.9031, 0.9881], ["S", 0.3617, 0.9053, 0.1121], ["W", 0.8584, 0.5706, 0.0507], ["S", 0.5242, 0.2377, 0.9879], ["S", 0.527, 0.2363, 0.1117], ["W", 0.028, 0.9044, 0.05], ["S", 0.6902, 0.5682, 0.989], ["S", 0.6913, 0.5704, 0.1125], ["W", 0.0249, 0.4045, 0.0488], ["S", 0.6907, 0.0709, 0.9864], ["S", 0.6934, 0.0727, 0.1091], ["Mg", 0.8062, 0.3724, 0.2845], ["O", 0.4149, 0.5449, 0.8513], ["O", 0.902, 0.3492, 0.4006], ["Y", 0.4906, 0.6398, 0.5621], ["O", 0.0859, 0.1724, 0.2177], ["Y", 0.2307, 0.5527, 0.2836], ["Y", 0.8803, 0.3352, 0.4952], ["O", 0.6934, 0.1791, 0.2486], ["Mg", 0.1074, 0.5462, 0.7245], ["Mg", 0.8109, 0.3879, 0.6094], ["O", 0.4551, 0.536, 0.6357], ["Mg", 0.1254, 0.5142, 0.615], ["O", 0.4375, 0.789, 0.2916], ["O", 0.6981, 0.9002, 0.8866], ["O", 0.075, 0.3179, 0.5007], ["Mg", 0.3473, 0.3933, 0.3574], ["O", 0.1105, 0.3321, 0.6319], ["Y", 0.7516, 0.0493, 0.5782], ["O", 0.0482, 0.0959, 0.5699], ["Y", 0.7855, 0.8066, 0.7361], ["O", 0.4971, 0.2462, 0.4483], ["Mg", 0.9744, 0.7143, 0.2936], ["Mg", 0.9357, 0.2034, 0.7907], ["Mg", 0.2125, 0.3552, 0.7059], ["O", 0.2745, 0.1846, 0.3732], ["O", 0.7069, 0.2213, 0.552], ["O", 0.3562, 0.3931, 0.5112], ["Y", 0.5144, 0.4719, 0.7855], ["O", 0.2214, 0.3267, 0.2948], ["Y", 0.2115, 0.1123, 0.2843], ["Mg", 0.2508, 0.8719, 0.7203], ["Y", 0.7662, 0.3648, 0.7331], ["Mg", 0.8831, 0.1878, 0.2454], ["O", 0.1127, 0.2283, 0.8259], ["O", 0.4804, 0.9075, 0.842], ["O", 0.5616, 0.8605, 0.6013], ["O", 0.6862, 0.4622, 0.5903], ["N", 0.7268, 0.9521, 0.2177], ["Y", 0.5902, 0.5019, 0.2754], ["Y", 0.0781, 0.966, 0.3979], ["O", 0.9943, 0.7486, 0.5612], ["O", 0.3254, 0.0479, 0.7648], ["Mg", 0.8013, 0.6143, 0.5373], ["O", 0.6879, 0.7398, 0.2873], ["Y", 0.3538, 0.8404, 0.612], ["Y", 0.0377, 0.2811, 0.3529], ["O", 0.8757, 0.9869, 0.7954], ["O", 0.3709, 0.0414, 0.2905], ["O", 0.7685, 0.4665, 0.4827], ["N", 0.9471, 0.507, 0.6728], ["O", 0.2612, 0.6601, 0.6682], ["N", 0.7858, 0.0412, 0.4928], ["O", 0.0364, 0.3443, 0.7373], ["Mg", 0.3134, 0.2369, 0.4589], ["Mg", 0.935, 0.27, 0.6728], ["Mg", 0.4363, 0.6531, 0.6893], ["Mg", 0.675, 0.9588, 0.8124], ["O", 0.8339, 0.0877, 0.3156], ["Y", 0.6803, 0.4425, 0.4048], ["O", 0.0587, 0.8985, 0.8469], ["O", 0.2477, 0.9033, 0.3927], ["O", 0.8894, 0.4804, 0.801], ["O", 0.2907, 0.8798, 0.5331], ["Mg", 0.6816, 0.8231, 0.4771], ["N", 0.7391, 0.6517, 0.8033], ["O", 0.8822, 0.6356, 0.3704], ["O", 0.0221, 0.8297, 0.7347], ["N", 0.5375, 0.9737, 0.3781], ["O", 0.3766, 0.1674, 0.5875], ["Mg", 0.6112, 0.5083, 0.6517], ["Mg", 0.3129, 0.8573, 0.3224], ["Mg", 0.1855, 0.3065, 0.5631], ["N", 0.1928, 0.1648, 0.7013], ["N", 0.556, 0.5314, 0.3637], ["N", 0.5753, 0.8076, 0.7453], ["Mg", 0.1097, 0.6692, 0.5325], ["Mg", 0.0464, 0.1126, 0.646], ["Y", 0.0521, 0.5843, 0.3866], ["O", 0.4105, 0.5543, 0.2328], ["N", 0.463, 0.7232, 0.4618], ["Y", 0.9692, 0.7156, 0.6516], ["N", 0.0165, 0.9189, 0.3096], ["O", 0.9758, 0.4778, 0.5605], ["Y", 0.1677, 0.981, 0.5598], ["Mg", 0.5276, 0.1976, 0.2548], ["Y", 0.7656, 0.0545, 0.4066], ["O", 0.1897, 0.8982, 0.6426], ["Y", 0.4515, 0.1228, 0.3742], ["O", 0.8514, 0.0543, 0.662], ["Y", 0.8432, 0.827, 0.8645], ["O", 0.9997, 0.1183, 0.4084], ["O", 0.6217, 0.3122, 0.327], ["N", 0.2394, 0.5124, 0.3733], ["O", 0.6905, 0.7017, 0.5272], ["O", 0.1361, 0.6833, 0.3076], ["Mg", 0.8497, 0.9313, 0.283], ["O", 0.151, 0.6478, 0.4601], ["O", 0.1543, 0.0553, 0.4777], ["O", 0.9924, 0.3773, 0.2795], ["O", 0.7352, 0.8396, 0.4011], ["O", 0.5637, 0.3703, 0.7115], ["O", 0.4391, 0.9826, 0.6814], ["Y", 0.3678, 0.8603, 0.4577], ["Mg", 0.6194, 0.0109, 0.3002], ["N", 0.7082, 0.1461, 0.7758], ["O", 0.3531, 0.5147, 0.7472], ["Y", 0.3798, 0.1583, 0.6767], ["O", 0.7676, 0.6916, 0.6669], ["Y", 0.5029, 0.1065, 0.8153], ["Mg", 0.7625, 0.7178, 0.3556], ["Y", 0.5556, 0.2936, 0.5368], ["O", 0.2024, 0.711, 0.7721], ["Mg", 0.5497, 0.7518, 0.2421], ["O", 0.2687, 0.6175, 0.5581], ["O", 0.7421, 0.2266, 0.6595], ["N", 0.8099, 0.5462, 0.2537], ["O", 0.4246, 0.2919, 0.237], ["Y", 0.2579, 0.518, 0.4712], ["Y", 0.6432, 0.0145, 0.6996], ["O", 0.5617, 0.3279, 0.8322], ["Y", 0.5014, 0.7182, 0.376], ["Y", 0.1261, 0.055, 0.7798], ["Mg", 0.2937, 0.3545, 0.2192], ["Y", 0.014, 0.7077, 0.8045], ["O", 0.8713, 0.6353, 0.8916], ["Mg", 0.0005, 0.1119, 0.4909], ["Y", 0.3885, 0.7039, 0.8026], ["Mg", 0.7475, 0.4823, 0.8459], ["H", 0.6916, 0.0132, 0.2009], ["H", 0.7558, 0.914, 0.1864], ["H", 0.8359, 0.5608, 0.2146], ["H", 0.0553, 0.1114, 0.1873], ["H", 0.9399, 0.6432, 0.9169], ["H", 0.4477, 0.5556, 0.887], ["H", 0.6072, 0.8886, 0.8955], ["H", 0.1871, 0.3237, 0.832]]}, "definitions": "The barrier for holes is the channel's valence edge less the insulator's, and that for electrons is the insulator's conduction edge less the channel's. By our own rule, the glass's valence edge passes over one filled level for every 20 anions, which in oxides usually puts it 0.2 to 0.7 eV under the highest, and with nitrogen can put it further. Its conduction edge passes over up to as many empty levels that are spread over fewer than ten atoms.", "notes_on_the_results": {"why_null": "Most of this design's stacks have no gap, so charge can cross their interfaces and pin the line-up. The mean barriers are left null, as are those of each stack with no gap."}, "run_times": ["r²SCAN and HSE06 on the channel in our DFT code, 2 runs (3 to 12 atoms): 22 to 28 s each on 16 vCPUs (AMD EPYC, Intel Xeon).", "melt, quench and vibrations of the glass with PET-MAD, 6 runs (111 atoms): 2,197 to 2,276 s each on 4 vCPUs (AMD EPYC).", "r²SCAN relaxation of the glass in our DFT code, 6 runs (111 atoms): 124 to 615 s each on 16 vCPUs (AMD EPYC, Intel Xeon).", "levels of the glass in our DFT code, once with HSE06 and twice with dielectric-dependent PBE0, 6 runs (111 atoms): 266 to 409 s each on 16 vCPUs (AMD EPYC).", "melt and quench of the film with PET-MAD, 16 runs (136 atoms): 1,553 to 2,861 s each on 4 vCPUs (AMD EPYC).", "relaxation of the sheet on the film with PET-MAD and D3, 16 runs (172 atoms): 192 to 574 s each on 4 vCPUs (AMD EPYC, Intel Xeon).", "r²SCAN+rVV10 relaxation of the stack in our DFT code, 16 runs (172 atoms): 74 to 234 s each on 16 vCPUs (AMD EPYC)."]}